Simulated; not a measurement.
{"formula": "CaPdGaGe2", "space_group": "I4mm", "property": "electric field gradients and quadrupole couplings", "method": {"name": "r²SCAN", "program": "our DFT code", "known_error": "In our tests on 74 crystals, 83 quadrupole couplings of various elements lay typically 10% from the measured ones, and within 25% four times in five, though small ones can be far off."}, "notes": ["The gradients are for atoms at rest. Vzz is the tensor's principal value of largest size. A coupling is the size of eQVzz/h, for the isotope's tabulated quadrupole moment Q (Stone, IAEA, INDC(NDS)-0833, 2021).", "The gradient at Pd is what is left of large parts that cancel. In our repeats of gradients over 0.3 × 10²¹ V/m² that passed our other checks, our DFT code's and VASP's sizes differed by over a quarter at 3 of 36 sites of Pd and 12 of 55 of Pt."], "caution": "Some of these results are doubtful; see the notes after them.", "structure": {"cell": {"a": 4.392, "c": 10.239}, "sites": [["Ca", "2a", 0, 0, 0], ["Pd", "2a", 0, 0, 0.3641], ["Ga", "2a", 0, 0, 0.6025], ["Ge", "4b", 0, 0.5, 0.2495]], "relaxed_in": "r²SCAN", "starting_structure": "a calculated one from the Open Quantum Materials Database"}, "values": {"sites": {"Ca": {"Vzz_1e21_V_per_m2": 1.02, "asymmetry": 0.0, "isotope": "43Ca", "quadrupole_coupling_size_MHz": 1.0, "highest_NQR_line_MHz": 0.215}, "Pd": {"Vzz_1e21_V_per_m2": -1.72, "asymmetry": 0.0, "isotope": "105Pd", "quadrupole_coupling_size_MHz": 27.5, "highest_NQR_line_MHz": 8.24}, "Ga": {"Vzz_1e21_V_per_m2": -5.93, "asymmetry": 0.0, "Vzz_axis": "along c (towards a neighbouring Pd)", "isotope": "69Ga", "quadrupole_coupling_size_MHz": 24.5, "highest_NQR_line_MHz": 12.3}, "Ge": {"Vzz_1e21_V_per_m2": 9.17, "asymmetry": 0.9, "isotope": "73Ge", "quadrupole_coupling_size_MHz": 43.4, "highest_NQR_line_MHz": 6.74}}}, "ground_state": {"method": "r²SCAN", "program": "our DFT code", "energy_above_hull_meV_per_atom": 68, "magnetic_order": "none"}, "notes_on_the_results": {"notes": ["By Löwdin's projections, Ga's p orbital along the axis of Vzz holds 0.82 electrons, and the two across it 0.70 each on average. These counts move charge from anions to cations, so they compare only between sites with like neighbours, and to about 0.03 electron. In our tests an imbalance of under 0.2 electron followed the gradient poorly.", "At Ca, Pd and Ge, a coarser mesh of k-points may change the gradient by up to a quarter, or by 0.04 × 10²¹ V/m² where it is small.", "Where the asymmetry is near 1, Vzz's sign and axis say little."]}, "run_times": {"this_property": ["Our DFT code, r²SCAN single point with electric field gradients, 2 runs (5 atoms): 28 s (2,025 k-points) and 44 s (4,000 k-points) on 4 vCPUs (AMD EPYC).", "Our DFT code, r²SCAN single point (5 atoms, 864 k-points): 20 s on 4 vCPUs (AMD EPYC).", "Together these used 6.1 vCPU-minutes."]}}